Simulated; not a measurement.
{"formula": "HoIr2", "space_group": "Fd-3m", "property": "relaxed structure and ground state", "method": {"name": "optB86b-vdW", "program": "VASP 6.6.1", "in_general": "The crystal is relaxed with density functional theory in VASP, a plane-wave PAW code, using optB86b-vdW, a nonlocal van der Waals functional, with spin. DFT starts from a learned potential's guess (PET-MAD or PET-OMat) where that lies near the starting structure, and from the starting structure too where the guess goes far. A few collinear magnetic orders are tried wherever a moment survives, and the relaxation keeps the starting symmetry unless such an order lowers it. All this is at 0 K, for perfectly ordered crystals, without zero-point energy, spin–orbit coupling or a Hubbard U. VASP gives the energies, forces and stresses, and our own optimiser moves the atoms and the cell, with the stress corrected for the finite cutoff.", "caveats": ["Holding 4f in the core can leave false steps in formation energy against La and Lu, which keep it in the valence. We haven't measured them in optB86b-vdW. A frozen 4f shell overstates the lanthanides' contraction. In our r²SCAN tests against measured cells, insulators' volumes were typically 2% too large with Pr or Nd and 1 to 2% too small with Dy to Tm, against 0.5% too large with Y, La or Lu.", "Our PAW files hold the 4f electrons of Ho in the core, as those of a trivalent ion, so its 4f moments and levels are left out unless a method treats that shell by name."]}, "notes": ["Ho is calculated as trivalent, with its 4f electrons held in the core, so their moment and levels are left out.", "Holding 4f in the core can leave false steps in formation energy against La and Lu, which keep it in the valence. We haven't measured them in optB86b-vdW. A frozen 4f shell overstates the lanthanides' contraction. In our r²SCAN tests against measured cells, insulators' volumes were typically 2% too large with Pr or Nd and 1 to 2% too small with Dy to Tm, against 0.5% too large with Y, La or Lu."], "values": {"volume_Å3_per_atom": 17.66, "density_g_per_cm3": 17.22, "formation_energy_eV_per_atom": -0.84, "band_gap_eV": 0.0, "magnetic_order_without_4f_moments": "none"}, "structure": {"origin_choice": 2, "cell": {"a": 7.511}, "sites": [["Ho", "8a", 0.125, 0.125, 0.125], ["Ir", "16d", 0.5, 0.5, 0.5]], "relaxed_in": "optB86b-vdW", "starting_structure": "a measured one from the Crystallography Open Database", "before_relaxation": {"space_group": "Fd-3m", "origin_choice": 2, "cell": {"a": 7.503}, "sites": [["Ho", "8a", 0.125, 0.125, 0.125], ["Ir", "16d", 0.5, 0.5, 0.5]]}}, "measured": ["Measured at an unlisted temperature: a = 7.503 Å (Felcher and Koehler, Physical Review 131, 1518, 1963; COD 1523599). The relaxed volume is 0.3% larger."], "notes_on_the_results": {"notes": ["Relaxed HoIr₂: space group Fd-3m, 6 atoms in the primitive cell, 17.66 Å³ per atom, 17.22 g/cm³", "Neighbours: Ho has 12 Ir at 3.11 Å and 4 Ho at 3.25 Å. Ir has 6 Ir at 2.66 Å and 6 Ho at 3.11 Å [icosahedron].", "Formation energy: −0.840 eV per atom, from hcp Ho (space group P6_3/mmc) and fcc Ir (space group Fm-3m).", "Magnetism: no moments. No lower state came from starting with parallel or opposed spins. Ho's 4f moment is left out, since its 4f electrons are held in the core.", "Band gap (optB86b-vdW): none, so it is a metal. The density of states at the Fermi level, averaged over about 0.1 eV, is 0.52 per eV per atom."]}, "run_times": {"this_calculation": ["VASP, optB86b-vdW single point, 9 runs (6 atoms): from 21 s (6×6×6 k-mesh, light settings) to 69 s (6×6×6 k-mesh, spin-polarised, light settings) on 16 vCPUs, summing to 6.5 min.", "The learned potential PET-OMat, finite-difference Hessian to precondition DFT's relaxation (6 atoms): 9 s on 4 vCPUs (Intel Xeon).", "VASP, optB86b-vdW relaxation (6 atoms, 6×6×6 k-mesh, 3 steps): 49 s on 16 vCPUs (AMD EPYC).", "VASP, optB86b-vdW single point with band energies (6 atoms, 432 k-points, bands at 45 k-points): 51 s on 16 vCPUs (Intel Xeon).", "Together these used 2.2 vCPU-hours."]}}